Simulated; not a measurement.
{"formula": "NiRuAs4", "space_group": "P2/m", "property": "band gap", "method": {"name": "HSE06, without phonons or spin–orbit coupling", "program": "dft", "known_error": "In our tests HSE06 closed several narrow gaps, of up to 0.3 eV, and an optical one of 0.75 eV. A zero can also be false where the real crystal has a lower symmetry."}, "notes": ["The run keeps the crystal's symmetry, so it could miss a gap that needs orbitals or charges to order.", "An atomic sphere holds only a third to three quarters of a 4d or 5d ion's spin."], "caution": "The crystal's structure or ground state is in some doubt; see the notes after the results.", "structure": {"cell": {"a": 5.196, "b": 3.189, "c": 6.025, "beta": 90.07}, "sites": [["Ni", "1a", 0, 0, 0], ["Ru", "1h", 0.5, 0.5, 0.5], ["As", "2m", 0.1751, 0, 0.6364], ["As", "2n", 0.3117, 0.5, 0.1277]], "relaxed_in": "r²SCAN", "starting_structure": "a calculated one, made by putting other elements into a structure from the Materials Project or the Crystallography Open Database and relaxing it with the learned potential PET-OMat"}, "values": {"band_gap_eV": 0.0, "sizes_of_the_largest_moments_within_atomic_spheres_μB": {"Ru": 0.41}}, "ground_state": {"method": "r²SCAN", "program": "dft", "energy_above_hull_meV_per_atom": 42, "band_gap_eV": 0.0, "magnetic_order": "ferromagnetic", "kind_of_order_is_decided_in_this_method": false}, "notes_on_the_results": {"notes": ["Neither spin has a gap at the Fermi level in HSE06.", "The remaining notes are on the crystal's structure and ground state.", "The magnetic order is undecided, since the lowest states are too close to rank with confidence. DFT often gives a metal weak moments that the real one lacks, so this one's may not be real.", "The ground state leaves out spin–orbit coupling, which is strong on Ru, and can change or remove the moments, and with them the order and any gap."]}, "run_times": {"this_property": ["HSE06 single point with band energies (6 atoms, 180 k-points, bands at 10 k-points, spin-polarised): 6.4 min on 16 vCPUs (AMD EPYC).", "HSE06 single point (6 atoms, 180 k-points, spin-polarised): 73 s on 16 vCPUs (AMD EPYC).", "Together these used 2.0 vCPU-hours."]}}